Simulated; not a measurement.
{"step": "MoOCl2* → MoOCl* + Cl*", "face": "tetragonal MoSi₂(110)", "about": "Part of a network of reactions for the thermal atomic layer deposition of MoSi2 on itself. The slab was cut from the crystal at rev-vdW-DF2's lattice (a = 3.215, c = 7.867 Å), and is 6.8 Å thick, with its lowest 50% of atoms held and Mo and Si outermost. In rev-vdW-DF2 its surface energy is 8% above that of the lowest face that was tried, (112), at chemical potentials midway between those of the film's equilibria with its two neighbouring solids. In rev-vdW-DF2's tests of this slab with Cl, CO and an adatom, a finer k-mesh than the energies' moved an energy of adsorption by up to 0.005 eV (0.2%), a wider cell (where the site was the same) by 0.007 eV (0.3%), and more held layers by 0.04 eV (2.1%), where the percentages are of those energies' mean size. The film is taken to be this form of the crystal, though it may grow in another, or be amorphous.", "method": "Plane-wave PAW DFT in our DFT code. rev-vdW-DF2 made the structures and vibrations, from starts that learned potentials proposed, and r²SCAN+rVV10, optB88-vdW and RPBE are single points on those structures. optB88-vdW is close kin to rev-vdW-DF2, so their agreement shows little, and RPBE has no dispersion, so it binds large fragments too weakly. A star marks what is adsorbed. Each fragment is alone in its cell on a clean face, where a film that grows is crowded and rough. Energies are electronic, with no zero-point energy unless they say so. The slab is Mo28Si56, with its lowest 42 atoms held, in a cell of 1.25 nm² by 22.5 Å, with a dipole correction. Its k-mesh is 2×2 shifted for structures and 3×3 for energies, which are extrapolated from a Gaussian smearing of 0.2 eV. Each energy had a search for lower electronic states. rev-vdW-DF2's also tested for a magnet, and the other methods have spin only where it found one. Wavenumbers are with the slab held still, so by the reduced mass the stretch of a bond to one of its atoms is too low, by up to about half where that atom is much the lighter. Reactants and products are each at their lowest found, and apart, from runs that aren't among those timed here. Atoms count as bonded within 1.22 times the sum of their covalent radii plus 0.1 Å, and hollows of different stacking aren't told apart.", "search": "The learned potential PET-MAD began 18 scans and 40 guesses with the bonds half made, and refined the lowest, which it also tried at 24 other places. Another learned potential climbed from 32 copies of the lowest tops. DFT tried 2 of the lowest paths, and a lower one may exist. Moves between sites and conformers are taken to be faster than the step. One calculator jumped between all these structures, which is the likely cause of any warning on its trajectory's energy.", "known_errors": ["Against 15 barriers of small molecules on Ru, Rh, Ir and NiAl, derived from measurements (three are those of functionals that match molecular beams, one of them RPBE), the mean absolute error was 0.41 eV (46% of the mean size) in rev-vdW-DF2, 0.50 (55%) in r²SCAN+rVV10, 0.35 (39%) in optB88-vdW and 0.16 (18%) in RPBE. On average rev-vdW-DF2 put the 7 from the gas 0.56 eV (77%) too low, the 5 splittings on the surface 0.29 eV (31%) too low and the 3 recombinations 0.28 eV (22%) too high. In rev-vdW-DF2, 29 differences between them of over 0.2 eV (0.87 on average) were 58% off, and 86% had the right sign. So rev-vdW-DF2 missed our pass mark (0.2 eV and 25%, with differences under 50% off and 85% right in sign). RPBE met it. Trends between faces are barely tested. No measured case had a halogen, a precursor or a large ligand, or was on Mo or a silicide.", "In all 26 whole reactions that were checked against tabulated enthalpies (of metal halides, carbonyls and RuO₄), all four methods put the way from the gaseous precursor to the film too far uphill, by a mean 1.6 to 1.9 eV a molecule (47% to 57% of the mean size). Their spread doesn't show this error, and how it's shared among the steps is unknown.", "A random 162 steps were searched again on PET-MAD alone, about three times as hard and from another seed. In rev-vdW-DF2 its top was over 0.1 eV lower (about 14% of a typical barrier) in 24, and that much higher in 11. Only 10 of the lower ones were converged saddles that lead to the products, and those were at most 0.5 eV lower.", "As a test of the program alone, VASP made r²SCAN+rVV10 single points on the same structures for 1099 steps of smaller fragments without spin. Its barriers differed from our DFT code's by a mean 0.004 eV (0.6% of their mean size), and by at most 0.03."], "outcome": "The top is a saddle that was converged on DFT's forces, with a negative curvature along its mode. DFT relaxations from its two sides gave the structures before and after it. Those could stop at 0.05 eV/Å, so either may be a shelf and no true minimum.", "top_above_the_reactants_eV": {"rev-vdW-DF2": 0.16, "r²SCAN+rVV10": 0.21, "optB88-vdW": 0.19, "RPBE": -0.05, "range": "0.26 eV, 170% of their mean size (0.05 eV without RPBE)"}, "reaction_energy_eV": {"rev-vdW-DF2": 0.04, "r²SCAN+rVV10": 0.05, "optB88-vdW": 0.05, "RPBE": -0.26, "range": "0.31 eV, of values near zero (0.01 eV without RPBE)", "signs": "differ, but only by RPBE's"}, "rates": {"about": "By transition-state theory, at kT/h over the highest in free energy of the top and the two sides, with no tunnelling, diffusion or count of equivalent paths. Where two fragments meet, a constant is per site, and is to be multiplied by both coverages. The adsorbate's atoms vibrate harmonically on a rigid slab, with imaginary modes and those under 50 cm⁻¹ raised to that, which understates the entropy of what is loosely bound.", "°C": [200, 300, 400], "forward": {"rev-vdW-DF2_zero_point_change_to_the_top_eV": -0.02, "rev-vdW-DF2_prefactor_over_the_top_at_300_°C_per_s": "1.2e+13", "log10_rate_constant_per_s": {"rev-vdW-DF2": [11.5, 11.8, 12.0], "r²SCAN+rVV10": [10.9, 11.3, 11.6], "optB88-vdW": [11.2, 11.6, 11.8], "RPBE": [13.0, 13.1, 13.1], "range": [2.1, 1.8, 1.5], "range_without_RPBE": [0.6, 0.5, 0.4]}}, "backward": {"rev-vdW-DF2_zero_point_change_to_the_top_eV": 0.0, "rev-vdW-DF2_prefactor_over_the_top_at_300_°C_per_s": "1.8e+12", "log10_rate_constant_per_s": {"rev-vdW-DF2": [10.9, 11.2, 11.3], "r²SCAN+rVV10": [10.5, 10.8, 11.0], "optB88-vdW": [10.9, 11.1, 11.3], "RPBE": [9.4, 9.9, 10.3], "range": [1.5, 1.3, 1.0], "range_without_RPBE": [0.4, 0.4, 0.3]}}}, "in_rev-vdW-DF2": {"apart": {"MoOCl2*": "Mo to 2 Mo and 2 Si; Cl to 1 Mo (×2); O to 1 Mo and 1 Si", "MoOCl*": "Mo to 2 Mo and 2 Si; Cl to 1 Mo; O to 1 Mo", "Cl*": "Cl to 1 Mo"}, "along_the_path": {"before": {"eV_against_the_top_on_the_structures_mesh": -0.06, "parting_Mo1–Cl3_Å": 2.6, "bonded": "Mo to 2 Mo and 2 Si; Cl to 1 Mo (×2); O to 1 Mo"}, "top": {"eV_against_the_top_on_the_structures_mesh": 0.0, "parting_Mo1–Cl3_Å": 3.31, "bonded": "Mo to 2 Mo and 2 Si; Cl to 1 Mo (×2); O to 1 Mo"}, "after": {"eV_against_the_top_on_the_structures_mesh": -0.01, "parting_Mo1–Cl3_Å": 3.78, "bonded": "Mo to 2 Mo and 2 Si; Cl to 1 Mo (×2); O to 1 Mo"}}, "at_the_top": {"bonds_to_the_slab_Å": {"Mo1–Si(s)": [2.37, 2.38], "Mo1–Mo(s)": [2.83, 3.01], "Cl2–Mo(s)": [2.57], "Cl3–Mo(s)": [2.47], "O4–Mo(s)": [2.06]}, "own_bonds_Å": {"Mo1–Cl2": 2.4, "Mo1–O4": 1.81}, "bader_charge_e": -1.25, "bader_charges_e": {"Mo1": 0.87, "Cl2": -0.58, "Cl3": -0.59, "O4": -0.94}, "work_function_eV": {"clean": 4.45, "with_it": 4.9}, "d_band_centre_of_the_bonded_atoms_when_clean_eV": -0.11, "largest_move_of_a_slab_atom_Å": 0.24, "wavenumbers_cm-1": "25 65 85 109 140 170 184 224 233 313 412 725", "structure_Å": "Mo1 0.00 0.00 1.84; Cl2 2.24 0.53 2.55; Cl3 -0.95 3.13 2.37; O4 -1.63 -0.75 2.05; Si(s) -0.28 1.32 -0.10; Si(s) 0.67 -1.52 0.13; Mo(s) -2.00 -0.84 0.02; Mo(s) 2.27 0.69 -0.01; Mo(s) -1.16 3.68 -0.03"}}, "notes": ["In RPBE the top lies below the reactants or the products, so the barrier is only the rise to the higher of those."], "doubts": ["Some of these results are doubtful; see the notes after them."], "notes_on_the_results": {"doubts": ["On a rigid slab the saddle has no imaginary mode, so its lowest one is left out of the rates."]}, "run_times": ["a search for a fragment's poses with the learned potential PET-MAD (88 atoms): 358 s on 16 vCPUs (AMD EPYC).", "a search for a step's saddles with the learned potential PET-MAD (88 atoms): 943 s on 16 vCPUs (AMD EPYC).", "rev-vdW-DF2 search for a saddle and its ends in our DFT code, with the learned potential PET-MAD choosing the steps (88 atoms): 689 s on 16 vCPUs (AMD EPYC).", "rev-vdW-DF2 relaxation of a slab in our DFT code (84 atoms): 23 s on 16 vCPUs (AMD EPYC).", "rev-vdW-DF2 single point on a slab in our DFT code, with a search for lower electronic states, 3 runs (84 to 88 atoms): 35 to 1,348 s each on 16 vCPUs (AMD EPYC, Intel Xeon).", "r²SCAN+rVV10 single point on a slab in our DFT code, with a search for lower electronic states, 2 runs (84 to 88 atoms): 151 to 251 s each on 16 vCPUs (AMD EPYC, Intel Xeon).", "optB88-vdW single point on a slab in our DFT code, with a search for lower electronic states, 2 runs (84 to 88 atoms): 50 to 63 s each on 16 vCPUs (Intel Xeon).", "RPBE single point on a slab in our DFT code, with a search for lower electronic states, 2 runs (84 to 88 atoms): 34 to 101 s each on 16 vCPUs (AMD EPYC, Intel Xeon).", "searches for saddles and their ends with a learned potential, and not DFT (88 atoms): 18 s on one shared H100.", "rev-vdW-DF2 force constants of an adsorbate by finite differences in our DFT code (88 atoms): 384 s on 16 vCPUs (AMD EPYC)."]}